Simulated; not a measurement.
{"formula": "ThPdBeSi2", "space_group": "I-4m2", "property": "relaxed structure and formation energy", "method": {"name": "r²SCAN", "program": "our DFT code", "known_error": "On alloys and other crystals with few anions or none in our tests, it missed measured formation enthalpies by 0.05 eV per atom and volumes by 1.5% on average. Its competing phases and elements may have used any of our builds. Put on one zero, their energies agreed within 0.13 meV per atom in nine of ten, but about one magnetic run in fifty ended in another state."}, "notes": ["A learned potential took the relaxation's first steps, and DFT finished it. No distortion of lower symmetry was looked for, except any that an order of spins or orbitals brings, so the crystal may be unstable against one.", "The values with spin–orbit coupling rest on a further run, with no atom moved. All the others leave it out. In our tests on ThN and ThTe, the coupling raised the formation energy by 0.01 eV per atom in our DFT code, but by 0.06 and 0.03 in VASP.", "The hull is built from a list of measured and predicted phases of these elements, in the same method. Most of those were relaxed by a learned potential and then loosely by DFT, which in a few left the potential's cell as it was.", "In our tests the cohesive energies of 22 transition metals missed by 0.4 eV per atom on average, and a compound carries its elements' errors in proportion.", "In our tests the cohesive energies of Th to Cm missed by up to 1 eV per atom.", "The states at the Fermi level are averaged over about 0.1 eV.", "Our list of phases has no other structure of this formula, so none was compared.", "Thorium has no stable isotope, so this crystal is radioactive."], "structure": {"cell": {"a": 4.095, "c": 9.997}, "sites": [["Th", "2a", 0, 0, 0], ["Pd", "2c", 0, 0.5, 0.25], ["Be", "2d", 0, 0.5, 0.75], ["Si", "4e", 0, 0, 0.3799]], "relaxed_in": "r²SCAN", "before_relaxation": {"source": "a calculated one from the Alexandria database", "space_group": "I-4m2", "cell": {"a": 4.094, "c": 10.066}, "sites": [["Th", "2a", 0, 0, 0], ["Pd", "2c", 0, 0.5, 0.25], ["Be", "2d", 0, 0.5, 0.75], ["Si", "4e", 0, 0, 0.3809]]}}, "values": {"formation_energy_eV_per_atom": -0.7, "energy_above_hull_meV_per_atom": 11, "cohesive_energy_eV_per_atom": 5.34, "band_gap_eV": 0.0, "states_at_fermi_level_per_eV_per_atom": 0.22, "unenhanced_sommerfeld_coefficient_mJ_per_K2_per_mol_of_atoms": 0.53, "density_g_per_cm3": 8.0, "volume_Å3_per_atom": 16.76, "magnetic_order": "none", "formation_energy_with_spin_orbit_eV_per_atom": -0.699, "band_gap_with_spin_orbit_eV": 0.0, "states_at_fermi_level_with_spin_orbit_per_eV_per_atom": 0.22, "dimensions_of_bonding": 3, "is_polar": false, "nearest_neighbours_Å": {"Si–Si": 2.4, "Be–Si": 2.42, "Pd–Si": 2.42, "Th–Si": 3.13}, "neighbours": {"Th": "8 Si at 3.13 Å, 4 Pd at 3.23 Å and 4 Be at 3.23 Å", "Pd": "4 Si at 2.42 Å, 4 Be at 2.90 Å and 4 Th at 3.23 Å", "Be": "4 Si at 2.42 Å, 4 Pd at 2.90 Å and 4 Th at 3.23 Å", "Si": "1 Si at 2.40 Å, 2 Pd at 2.42 Å, 2 Be at 2.42 Å and 4 Th at 3.13 Å"}, "lowest_mixture_of_other_formulas": [{"formula": "Th2PdSi3", "space_group": "Fmmm", "share_of_atoms": 0.48, "formation_energy_eV_per_atom": -0.921, "structure_is_from": "Alexandria"}, {"formula": "PdBe5", "space_group": "F-43m", "share_of_atoms": 0.24, "formation_energy_eV_per_atom": -0.317, "structure_is_from": "the Materials Project"}, {"formula": "ThPd2Si2", "space_group": "I4/mmm", "share_of_atoms": 0.2, "formation_energy_eV_per_atom": -0.965, "structure_is_from": "the Materials Project"}, {"formula": "Si", "share_of_atoms": 0.08}], "energy_above_that_mixture_meV_per_atom": 11}, "notes_on_the_results": {"notes": ["The formation energy is relative to fcc Th, fcc Pd (ferromagnetic in r²SCAN, unlike the real metal; the moments lower that metal by about 10 meV per Pd atom), hcp Be and diamond Si.", "No lower state came from starting with parallel spins.", "Its electrons could fill whole bands, but these overlap the next by at least 1.36 eV."]}, "run_times": {"relaxation_and_ground_state": ["The learned potential PET-MAD, first guess at the structure, which DFT may not use (5 atoms): 8 s on 4 vCPUs (Intel Xeon).", "Our DFT code, r²SCAN single point, 5 runs (5 atoms): from 7 s (400 k-points, light settings) to 10 s (1,125 k-points) on 4 vCPUs (Intel Xeon), summing to 42 s.", "Our DFT code, r²SCAN relaxation (5 atoms, 512 k-points, 5 steps): 12 s on 4 vCPUs (Intel Xeon).", "Our DFT code, r²SCAN single point with band energies (5 atoms, 512 k-points, bands at 284 k-points): 20 s on 4 vCPUs (Intel Xeon).", "Our DFT code, r²SCAN single point with density of states (5 atoms, 243 k-points, 1,944-point k-mesh for the density of states): 13 s on 4 vCPUs (Intel Xeon).", "Our DFT code, r²SCAN+SOC single point with density of states (5 atoms, 243 k-points, 1,944-point k-mesh for the density of states): 15 s on 16 vCPUs (Intel Xeon).", "Together these used 10 vCPU-minutes."]}}